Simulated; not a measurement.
{"formula": "Mn3Fe(PO4)4", "space_group": "Pm", "property": "infrared spectrum", "method": {"name": "r²SCAN+U (U = 1.7 eV on Mn and 2.5 eV on Fe), from the harmonic vibrations at Γ and the Born charges, with those charges from Berry phases, and with the electronic permittivity in HSE06", "program": "dft", "known_error": "In our tests of r²SCAN on 200 measured infrared and Raman lines of 41 crystals, half of the frequencies were within 1.6% and nine in ten within 7%, soft ones worst, but no intensity was compared with a measurement; none of those tests was on a magnet."}, "notes": ["In our tests HSE06's electronic permittivity was 5% below the measured one in MnO, and 7 to 25% below PBEsol+U's in four oxides.", "By symmetry, the optical modes are 42A′ + 27A″, seen in both Raman and infrared spectra.", "Only a few kinds of bond are examined in naming a mode's motion, so it may also stretch others.", "The lines are at their harmonic, transverse frequencies. Stability away from Γ wasn't calculated. Intensities are areas, averaged over directions and for a mole of the formula as it's written. A relative one has the largest as 100. Brackets give the direction of the field that is absorbed. Only the main shares of the kinetic energy are given.", "The remaining notes are on the crystal's structure and ground state.", "In our tests on oxides, the gap in r²SCAN with a U missed measured ones by 0.5 eV on average, and was about as often too wide as too narrow.", "r²SCAN+U can choose the wrong magnetic order, or give one to a crystal that really has none."], "caution": "Some of these results are doubtful; see the notes after them.", "structure": {"cell": {"a": 4.802, "b": 5.904, "c": 9.708, "beta": 90.39}, "sites": [["Mn", "1a", 0, 0, 0], ["Mn", "1a", 0.3394, 0, 0.4976], ["Mn", "1b", 0.498, 0.5, 0.9293], ["Fe", "1b", 0.859, 0.5, 0.4364], ["P", "1a", 0.5169, 0, 0.8113], ["P", "1a", 0.8141, 0, 0.3116], ["P", "1b", 0.023, 0.5, 0.1168], ["P", "1b", 0.3145, 0.5, 0.6214], ["O", "1a", 0.1303, 0, 0.3362], ["O", "1a", 0.2027, 0, 0.8361], ["O", "1a", 0.5646, 0, 0.6556], ["O", "1a", 0.7671, 0, 0.1558], ["O", "1b", 0.0745, 0.5, 0.2711], ["O", "1b", 0.2557, 0.5, 0.7755], ["O", "1b", 0.6242, 0.5, 0.5967], ["O", "1b", 0.7079, 0.5, 0.0912], ["O", "2c", 0.1678, 0.2964, 0.0462], ["O", "2c", 0.1628, 0.2987, 0.548], ["O", "2c", 0.6649, 0.2034, 0.8805], ["O", "2c", 0.6707, 0.2046, 0.3821]], "relaxed_in": "r²SCAN+U (U = 1.7 eV on Mn and 2.5 eV on Fe)", "starting_structure": "a calculated one from the Alexandria database"}, "values": {"infrared_active_lines": 69, "strongest_line_cm-1": 1020, "its_intensity_km_per_mol": 2952, "total_intensity_km_per_mol": 24239, "highest_polar_longitudinal_frequency_cm-1": 1221, "lines": [{"frequency_cm-1": 34, "symmetry": "A″ (∥ b)", "relative_intensity": 0, "raman_active": true, "kinetic_energy": "O 69%, P 18%"}, {"frequency_cm-1": 74, "symmetry": "A′ (⊥ b)", "relative_intensity": 0, "raman_active": true, "kinetic_energy": "O 44%, Mn 27%, P 18%"}, {"frequency_cm-1": 94, "symmetry": "A″ (∥ b)", "relative_intensity": 0, "raman_active": true, "kinetic_energy": "O 61%, Fe 20%"}, {"frequency_cm-1": 117, "symmetry": "A″ (∥ b)", "relative_intensity": 0, "raman_active": true, "kinetic_energy": "O 59%, Mn 25%, P 16%"}, {"frequency_cm-1": 143, "symmetry": "A′ (⊥ b)", "relative_intensity": 0, "raman_active": true, "kinetic_energy": "Mn 38%, O 32%, P 21%"}, {"frequency_cm-1": 144, "symmetry": "A″ (∥ b)", "relative_intensity": 2, "raman_active": true, "kinetic_energy": "O 70%"}, {"frequency_cm-1": 158, "symmetry": "A′ (⊥ b)", "relative_intensity": 1, "raman_active": true, "kinetic_energy": "Mn 54%, O 28%, P 16%"}, {"frequency_cm-1": 168, "symmetry": "A′ (⊥ b)", "relative_intensity": 6, "raman_active": true, "kinetic_energy": "Mn 51%, O 31%"}, {"frequency_cm-1": 173, "symmetry": "A″ (∥ b)", "relative_intensity": 0, "raman_active": true, "kinetic_energy": "O 70%, Mn 17%", "motion": "turns PO₄ groups"}, {"frequency_cm-1": 179, "symmetry": "A′ (⊥ b)", "relative_intensity": 0, "raman_active": true, "kinetic_energy": "O 46%, P 23%, Fe 17%"}, {"frequency_cm-1": 188, "symmetry": "A″ (∥ b)", "relative_intensity": 0, "raman_active": true, "kinetic_energy": "O 83%", "motion": "turns PO₄ groups"}, {"frequency_cm-1": 200, "symmetry": "A′ (⊥ b)", "relative_intensity": 0, "raman_active": true, "kinetic_energy": "O 45%, Mn 36%"}, {"frequency_cm-1": 218, "symmetry": "A′ (⊥ b)", "relative_intensity": 3, "raman_active": true, "kinetic_energy": "Mn 50%, O 39%"}, {"frequency_cm-1": 225, "symmetry": "A′ (⊥ b)", "relative_intensity": 5, "raman_active": true, "kinetic_energy": "O 53%, Fe 28%"}, {"frequency_cm-1": 228, "symmetry": "A″ (∥ b)", "relative_intensity": 16, "raman_active": true, "kinetic_energy": "O 62%, Mn 17%"}, {"frequency_cm-1": 230, "symmetry": "A′ (⊥ b)", "relative_intensity": 5, "raman_active": true, "kinetic_energy": "O 60%, Mn 28%"}, {"frequency_cm-1": 235, "symmetry": "A″ (∥ b)", "relative_intensity": 0, "raman_active": true, "kinetic_energy": "O 77%, P 15%", "motion": "shifts PO₄ groups"}, {"frequency_cm-1": 239, "symmetry": "A′ (⊥ b)", "relative_intensity": 2, "raman_active": true, "kinetic_energy": "O 42%, Mn 24%, Fe 21%"}, {"frequency_cm-1": 241, "symmetry": "A″ (∥ b)", "relative_intensity": 3, "raman_active": true, "kinetic_energy": "O 88%", "motion": "turns PO₄ groups"}, {"frequency_cm-1": 245, "symmetry": "A″ (∥ b)", "relative_intensity": 1, "raman_active": true, "kinetic_energy": "O 89%", "motion": "turns PO₄ groups"}, {"frequency_cm-1": 257, "symmetry": "A″ (∥ b)", "relative_intensity": 14, "raman_active": true, "kinetic_energy": "O 59%, Mn 37%"}, {"frequency_cm-1": 289, "symmetry": "A″ (∥ b)", "relative_intensity": 0, "raman_active": true, "kinetic_energy": "O 56%, Mn 27%, Fe 16%"}, {"frequency_cm-1": 299, "symmetry": "A′ (⊥ b)", "relative_intensity": 0, "raman_active": true, "kinetic_energy": "O 64%, P 31%", "motion": "shifts PO₄ groups"}, {"frequency_cm-1": 303, "symmetry": "A″ (∥ b)", "relative_intensity": 10, "raman_active": true, "kinetic_energy": "O 93%", "motion": "turns PO₄ groups"}, {"frequency_cm-1": 308, "symmetry": "A″ (∥ b)", "relative_intensity": 0, "raman_active": true, "kinetic_energy": "Mn 55%, O 44%", "motion": "stretches Mn–O"}, {"frequency_cm-1": 312, "symmetry": "A′ (⊥ b)", "relative_intensity": 0, "raman_active": true, "kinetic_energy": "O 54%, Mn 24%"}, {"frequency_cm-1": 316, "symmetry": "A″ (∥ b)", "relative_intensity": 7, "raman_active": true, "kinetic_energy": "O 89%"}, {"frequency_cm-1": 317, "symmetry": "A′ (⊥ b)", "relative_intensity": 0, "raman_active": true, "kinetic_energy": "O 65%, P 16%"}, {"frequency_cm-1": 339, "symmetry": "A′ (⊥ b)", "relative_intensity": 1, "raman_active": true, "kinetic_energy": "O 79%"}, {"frequency_cm-1": 350, "symmetry": "A′ (⊥ b)", "relative_intensity": 16, "raman_active": true, "kinetic_energy": "O 81%", "motion": "turns PO₄ groups"}, {"frequency_cm-1": 370, "symmetry": "A′ (⊥ b)", "relative_intensity": 35, "raman_active": true, "kinetic_energy": "O 54%, Mn 24%, Fe 16%"}, {"frequency_cm-1": 375, "symmetry": "A″ (∥ b)", "relative_intensity": 0, "raman_active": true, "kinetic_energy": "O 97%", "motion": "bends PO₄ groups"}, {"frequency_cm-1": 395, "symmetry": "A″ (∥ b)", "relative_intensity": 3, "raman_active": true, "kinetic_energy": "O 94%", "motion": "bends PO₄ groups"}, {"frequency_cm-1": 398, "symmetry": "A′ (⊥ b)", "relative_intensity": 5, "raman_active": true, "kinetic_energy": "O 50%, Mn 29%"}, {"frequency_cm-1": 402, "symmetry": "A″ (∥ b)", "relative_intensity": 0, "raman_active": true, "kinetic_energy": "O 97%", "motion": "bends PO₄ groups"}, {"frequency_cm-1": 421, "symmetry": "A′ (⊥ b)", "relative_intensity": 12, "raman_active": true, "kinetic_energy": "O 51%, Mn 39%"}, {"frequency_cm-1": 427, "symmetry": "A″ (∥ b)", "relative_intensity": 21, "raman_active": true, "kinetic_energy": "O 85%", "motion": "bends PO₄ groups"}, {"frequency_cm-1": 496, "symmetry": "A″ (∥ b)", "relative_intensity": 0, "raman_active": true, "kinetic_energy": "O 63%, P 29%", "motion": "bends PO₄ groups"}, {"frequency_cm-1": 502, "symmetry": "A″ (∥ b)", "relative_intensity": 21, "raman_active": true, "kinetic_energy": "O 68%, P 31%", "motion": "bends PO₄ groups"}, {"frequency_cm-1": 504, "symmetry": "A′ (⊥ b)", "relative_intensity": 2, "raman_active": true, "kinetic_energy": "O 91%", "motion": "bends PO₄ groups"}, {"frequency_cm-1": 515, "symmetry": "A′ (⊥ b)", "relative_intensity": 0, "raman_active": true, "kinetic_energy": "O 93%", "motion": "bends PO₄ groups"}, {"frequency_cm-1": 523, "symmetry": "A′ (⊥ b)", "relative_intensity": 11, "raman_active": true, "kinetic_energy": "O 95%", "motion": "bends PO₄ groups"}, {"frequency_cm-1": 532, "symmetry": "A′ (⊥ b)", "relative_intensity": 16, "raman_active": true, "kinetic_energy": "O 91%", "motion": "bends PO₄ groups"}, {"frequency_cm-1": 543, "symmetry": "A″ (∥ b)", "relative_intensity": 0, "raman_active": true, "kinetic_energy": "O 74%, P 22%", "motion": "bends PO₄ groups"}, {"frequency_cm-1": 548, "symmetry": "A″ (∥ b)", "relative_intensity": 0, "raman_active": true, "kinetic_energy": "O 75%, P 24%", "motion": "bends PO₄ groups"}, {"frequency_cm-1": 580, "symmetry": "A′ (⊥ b)", "relative_intensity": 7, "raman_active": true, "kinetic_energy": "O 68%, P 25%", "motion": "bends PO₄ groups"}, {"frequency_cm-1": 589, "symmetry": "A′ (⊥ b)", "relative_intensity": 1, "raman_active": true, "kinetic_energy": "O 65%, P 26%", "motion": "bends PO₄ groups"}, {"frequency_cm-1": 597, "symmetry": "A′ (⊥ b)", "relative_intensity": 4, "raman_active": true, "kinetic_energy": "O 67%, P 25%", "motion": "bends PO₄ groups"}, {"frequency_cm-1": 601, "symmetry": "A′ (⊥ b)", "relative_intensity": 0, "raman_active": true, "kinetic_energy": "O 70%, P 22%", "motion": "bends PO₄ groups"}, {"frequency_cm-1": 642, "symmetry": "A′ (⊥ b)", "relative_intensity": 16, "raman_active": true, "kinetic_energy": "O 69%, P 26%", "motion": "bends PO₄ groups"}, {"frequency_cm-1": 654, "symmetry": "A′ (⊥ b)", "relative_intensity": 0, "raman_active": true, "kinetic_energy": "O 69%, P 25%", "motion": "bends PO₄ groups"}, {"frequency_cm-1": 676, "symmetry": "A′ (⊥ b)", "relative_intensity": 16, "raman_active": true, "kinetic_energy": "O 64%, P 24%", "motion": "bends PO₄ groups"}, {"frequency_cm-1": 680, "symmetry": "A′ (⊥ b)", "relative_intensity": 0, "raman_active": true, "kinetic_energy": "O 66%, P 24%", "motion": "bends PO₄ groups"}, {"frequency_cm-1": 904, "symmetry": "A″ (∥ b)", "relative_intensity": 84, "raman_active": true, "kinetic_energy": "O 60%, P 39%", "motion": "stretches P–O antisymmetrically"}, {"frequency_cm-1": 925, "symmetry": "A″ (∥ b)", "relative_intensity": 80, "raman_active": true, "kinetic_energy": "O 59%, P 41%", "motion": "stretches P–O antisymmetrically"}, {"frequency_cm-1": 958, "symmetry": "A″ (∥ b)", "relative_intensity": 11, "raman_active": true, "kinetic_energy": "O 59%, P 40%", "motion": "stretches P–O antisymmetrically"}, {"frequency_cm-1": 964, "symmetry": "A′ (⊥ b)", "relative_intensity": 13, "raman_active": true, "kinetic_energy": "O 91%", "motion": "stretches P–O"}, {"frequency_cm-1": 970, "symmetry": "A′ (⊥ b)", "relative_intensity": 5, "raman_active": true, "kinetic_energy": "O 93%", "motion": "stretches P–O"}, {"frequency_cm-1": 978, "symmetry": "A″ (∥ b)", "relative_intensity": 3, "raman_active": true, "kinetic_energy": "O 57%, P 42%", "motion": "stretches P–O antisymmetrically"}, {"frequency_cm-1": 990, "symmetry": "A′ (⊥ b)", "relative_intensity": 9, "raman_active": true, "kinetic_energy": "O 92%", "motion": "stretches P–O"}, {"frequency_cm-1": 993, "symmetry": "A′ (⊥ b)", "relative_intensity": 37, "raman_active": true, "kinetic_energy": "O 78%, P 21%", "motion": "stretches P–O"}, {"frequency_cm-1": 999, "symmetry": "A′ (⊥ b)", "relative_intensity": 26, "raman_active": true, "kinetic_energy": "O 81%, P 18%", "motion": "stretches P–O"}, {"frequency_cm-1": 1020, "symmetry": "A′ (⊥ b)", "relative_intensity": 100, "raman_active": true, "kinetic_energy": "O 64%, P 36%", "motion": "stretches P–O antisymmetrically"}, {"frequency_cm-1": 1034, "symmetry": "A′ (⊥ b)", "relative_intensity": 49, "raman_active": true, "kinetic_energy": "O 64%, P 36%", "motion": "stretches P–O antisymmetrically"}, {"frequency_cm-1": 1052, "symmetry": "A′ (⊥ b)", "relative_intensity": 1, "raman_active": true, "kinetic_energy": "O 68%, P 32%", "motion": "stretches P–O antisymmetrically"}, {"frequency_cm-1": 1070, "symmetry": "A′ (⊥ b)", "relative_intensity": 61, "raman_active": true, "kinetic_energy": "O 65%, P 35%", "motion": "stretches P–O antisymmetrically"}, {"frequency_cm-1": 1093, "symmetry": "A′ (⊥ b)", "relative_intensity": 52, "raman_active": true, "kinetic_energy": "O 65%, P 34%", "motion": "stretches P–O antisymmetrically"}, {"frequency_cm-1": 1109, "symmetry": "A′ (⊥ b)", "relative_intensity": 17, "raman_active": true, "kinetic_energy": "O 65%, P 35%", "motion": "stretches P–O antisymmetrically"}, {"frequency_cm-1": 1195, "symmetry": "A′ (⊥ b)", "relative_intensity": 0, "raman_active": true, "kinetic_energy": "O 61%, P 39%", "motion": "stretches P–O antisymmetrically"}]}, "ground_state": {"method": "r²SCAN+U", "program": "dft", "energy_above_hull_meV_per_atom": 14, "magnetic_order": "ferrimagnetic", "kind_of_order_is_decided_in_this_method": false}, "notes_on_the_results": {"notes": ["The second strongest line, at 904 cm⁻¹, is 84% as strong as the strongest, so a small error could make them change places.", "The Born charges, as means over directions and each element's atoms, are 3.57 for Mn, 3.77 for Fe, 4.19 for P and −1.95 for O. A line's dipole needn't follow from the mean Born charges, since their principal values run from −4.02 to −0.94 for O.", "The stiffness against its softest strain is too small, or too uncertain, to tell whether the structure is mechanically stable.", "The remaining notes are on the crystal's structure and ground state.", "The magnetic order is undecided, since the lowest states are too close to rank with confidence."]}, "run_times": {"this_property": ["r²SCAN+U finite-difference Γ-point phonons with their ground state (24 atoms, 80 k-points, spin-polarised): 32 min on 16 vCPUs (Intel Xeon).", "r²SCAN+U single point with Berry-phase polarisation, 89 runs (24 atoms, 224 k-points, spin-polarised): 26 s to 2.6 min each on 16 vCPUs, summing to 2.0 h.", "HSE06 single point (24 atoms, 36 k-points, spin-polarised): 12 min on 16 vCPUs (Intel Xeon).", "HSE06 DFPT permittivity and Born charges with their ground state (24 atoms, 36 k-points, further k-points of its own for the field's response, spin-polarised): 10 min on 32 vCPUs (Intel Xeon).", "Together these used 49 vCPU-hours."]}}